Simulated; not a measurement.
{"material": "amorphous In₆Se₆₇S₂₇", "nominal_atomic_percent": {"In": 6.0, "S": 27.0, "Se": 67.0}, "how_its_cells_were_made": "A learned potential (a NEP) cooled 6 melts of about 100 atoms (starting temperature 1200 K) at 0.7 K/ps, under 0.3 GPa, and another, PET-MAD, annealed them. VASP, in r²SCAN+rVV10 without spin, then relaxed each glass's atoms and volume at 0 K. The melts were cooled under a load, which was chosen to bring six trial glasses near their measured densities. So fast a quench leaves more disorder than a real glass has, and the composition may really crystallise or unmix.", "cell": "Number 2 of 6. One cell's values scatter about the glass's.", "atoms_in_the_cell": {"In": 6, "S": 27, "Se": 67}, "structure": {"method": "A learned potential's quench, last relaxed in r²SCAN+rVV10 by our DFT code.", "cubic_cell_side_angstrom": 14.41, "positions_angstrom": {"In": [[5.62, 12.71, 5.48], [4.67, 13.53, 9.69], [2.91, 13.41, 12.55], [1.33, 0.17, 9.72], [1.96, 11.22, 10.08], [7.63, 11.47, 8.19]], "S": [[13.38, 0.17, 3.44], [3.29, 0.98, 11.03], [2.31, 7.71, 12.67], [10.29, 8.97, 9.29], [12.31, 9.0, 9.57], [4.3, 0.91, 2.69], [11.9, 0.96, 2.32], [0.59, 12.89, 11.43], [0.92, 6.6, 1.14], [6.25, 13.58, 7.71], [0.54, 5.36, 10.79], [6.38, 9.49, 9.08], [0.53, 5.05, 5.94], [3.16, 4.72, 8.61], [7.59, 8.37, 13.8], [3.15, 8.02, 10.84], [8.85, 5.69, 11.22], [10.43, 5.11, 10.04], [2.56, 12.9, 8.28], [3.2, 9.38, 1.95], [13.88, 9.66, 13.11], [6.46, 10.35, 5.91], [5.64, 7.68, 13.69], [5.02, 5.94, 4.56], [7.24, 5.85, 9.98], [2.7, 5.51, 1.44], [8.45, 4.01, 5.31]], "Se": [[8.0, 4.87, 2.05], [12.31, 0.01, 5.49], [11.09, 7.98, 0.1], [10.36, 4.85, 6.08], [11.75, 12.21, 11.94], [3.67, 3.16, 5.02], [9.93, 11.94, 7.14], [6.88, 0.15, 10.84], [3.17, 12.31, 4.66], [10.12, 2.93, 9.73], [7.96, 9.39, 1.31], [13.18, 10.83, 8.59], [4.7, 9.49, 3.59], [10.34, 13.74, 2.17], [0.59, 7.26, 3.21], [5.48, 1.7, 4.37], [13.76, 3.39, 13.4], [13.66, 3.5, 4.96], [8.23, 11.83, 10.88], [12.63, 10.52, 4.79], [2.31, 13.29, 0.62], [13.66, 6.05, 7.42], [5.83, 6.03, 6.62], [3.89, 6.66, 7.81], [13.13, 8.94, 0.71], [5.91, 12.63, 1.8], [8.95, 0.66, 5.77], [4.27, 11.49, 11.4], [1.5, 8.77, 9.55], [11.7, 2.32, 13.1], [5.87, 5.49, 13.52], [13.62, 5.57, 12.52], [14.35, 1.49, 8.03], [14.13, 10.11, 6.55], [13.15, 4.27, 2.84], [11.57, 11.89, 1.43], [9.58, 8.29, 5.03], [2.54, 14.37, 3.73], [1.17, 2.24, 1.86], [8.24, 2.56, 13.74], [10.67, 11.21, 13.78], [11.88, 1.81, 10.81], [13.65, 4.5, 9.2], [0.56, 0.49, 0.45], [14.14, 13.83, 6.79], [6.24, 3.82, 10.14], [9.77, 6.94, 6.95], [4.07, 4.53, 10.61], [7.21, 13.5, 3.62], [1.63, 9.72, 13.39], [4.92, 9.73, 7.42], [6.27, 14.07, 13.06], [11.23, 5.67, 0.47], [10.0, 13.52, 11.13], [7.71, 2.45, 6.68], [7.61, 11.65, 0.6], [1.29, 9.55, 2.98], [5.98, 7.54, 3.39], [9.25, 9.66, 11.13], [6.0, 1.82, 13.95], [2.36, 1.39, 5.76], [2.48, 3.66, 0.35], [8.93, 2.71, 1.52], [5.81, 4.58, 1.29], [10.02, 14.18, 7.74], [11.02, 5.48, 2.82], [11.77, 8.41, 4.18]]}}, "density": {"method": "The volume that VASP's r²SCAN+rVV10 gave after the learned potential's quench.", "known_error": "It was about 4% under the measured density in 32 chalcogenide glasses and films.", "g_per_cm3": 3.8}, "thermal_conductivity": {"method": "Calculated by the harmonic theory of Allen and Feldman, in r²SCAN+rVV10 without spin, by our plane-wave PAW DFT code. That relaxed the cell's atoms again at its volume, to 0.003 eV/Å, and found its force constants by perturbation theory, at 300 eV and Γ. They were interpolated to 4×4×4 wavevectors, with the long-ranged forces of the Born charges. A mode's diffusivity sums its couplings to the others by the heat flux, and we gave that sum's delta function a Gaussian's standard deviation of 0.4 meV, which is four spacings of the lower half of the modes. The modes have Bose–Einstein statistics, and the structure is frozen at every temperature. Anharmonicity, the long free paths of sound waves, any electrons' heat and a film's interfaces are left out.", "known_error": "It usually reads low, and it failed its check on changes. For about 35 chalcogenide glasses and films at room temperature, it gave a median of about 0.75 of the measured value, and 0.6 to 1.15 for eight in ten. Most bulk selenides read about 0.7, as did Ge₂Sb₂Te₅, the best-measured film, while one laboratory's films and two Te-rich glasses mostly read high. It followed the changes among bulk Ge–Ga–Se glasses, but among like tellurides it did worse than assuming none. Other temperatures are unchecked, and many such glasses soften or crystallise below 600 K.", "at_300_k_w_per_m_k": 0.125, "along_x_y_and_z_at_300_k_w_per_m_k": [0.125, 0.118, 0.132], "by_temperature_w_per_m_k": {"100 K": 0.117, "150 K": 0.122, "200 K": 0.124, "250 K": 0.125, "300 K": 0.125, "400 K": 0.126, "500 K": 0.126, "600 K": 0.126}}, "dielectric_response": {"method": "Perturbation theory in r²SCAN+rVV10 by our DFT code, on one shifted k-point, with the ions' part from the harmonic modes at Γ. One soft mode can dominate that part in a cell.", "known_error": "These weren't checked against measurements, and defect levels in a quenched cell's gap can inflate them. In 99 chalcogenide cells the electronic constant was a median 6% above that of a method in VASP, and the static one 9%.", "electronic_dielectric_constant": 6.48, "static_dielectric_constant": 8.38, "mean_born_charges_e": {"In": 2.65, "S": -0.51, "Se": -0.03}}, "run_times": ["r²SCAN+rVV10 relaxation, perturbation theory with a field and Allen–Feldman sums in our DFT code (100 atoms): 1,622 s on 16 vCPUs (AMD EPYC)."]}